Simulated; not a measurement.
{"film": "amorphous In–Ga–Zn oxide (In:Ga:Zn = 4:1:1)", "defect": "an oxygen vacancy", "method": "Plane-wave PAW DFT in VASP 6.6.1, with the potentials In_d, Ga_d_GW, Zn, O and H, at 450 eV, in a periodic amorphous cell of about 72 metal atoms, made self-consistent at the one k-point (¼, ¼, ¼). Each run begins with a rough one in PBEsol, which in a charged cell gives a BRMIX warning, as it starts from neutral atoms. Every run is a single point at a structure that r²SCAN relaxed in our DFT code, in a cell that a learned potential had quenched. A defect's structure is a minimum from a search about one site. It needn't be the lowest there, nor its charge the stable one. The cell has one defect for about 100 O, and a uniform background cancels any charge. Its O are matched to the perfect film's by the least movement, which also names any vacant site, and a distance from the defect is from the nearest of that site and its H. r²SCAN and LAK are meta-GGAs, and HSE06 is a screened hybrid. A quadrupole coupling, as NMR sees it, is C_Q = eQV_zz/h, where V_zz is the largest principal value in size of the electric field gradient at the nucleus, with the atoms at rest and no spin. η is that tensor's asymmetry, from 0 to 1, and near 1 the sign of C_Q means little. Q is 2.85783 for ²H, −25.58 for ¹⁷O, 772 for ¹¹⁵In, 107 for ⁷¹Ga and 122 for ⁶⁷Zn, in mb (Pyykkö, Mol. Phys. 116, 1328, 2018), the last good to 8%. The cores are frozen, so their polarisation is left out. The atoms described are any H, any hydroxyl's O, the nearest metal to any H on metal and, where electrons are trapped, the nearby metal or pair of metals whose spheres gain most s electrons in r²SCAN. Beside an H, those must also match the metals that hold the electrons in our DFT code. If that leaves no O or no metal, the most changed one is added, which is that within 4 Å whose 1s level the defect moves most, up or down. In, Ga and Zn count as bonded to O within 2.65, 2.35 and 2.5 Å, and to H within 2.45, 2.2 and 2.25, and H to O within 1.3.", "film's_making": "The film is modelled by 7 cubic, periodic and stoichiometric cells of 174 atoms, with no surface and no hydrogen of their own. A learned potential cooled each from a melt, at 10 K/ps from 1,900 to 700 K, at no pressure. 1 more of this film's cells was dropped for beginning to crystallise. r²SCAN relaxed the cells to zero pressure, though a cube keeps a shear stress of about 1 GPa, and aged them: it put a vacancy (neutral, and +2) or a proton at each O, or a hydride beside each metal atom, relaxed, undid that and relaxed again, and kept any form that was over 0.04 eV lower with no O–O or metal–metal bond. A wider search can still find lower ones. A sputtered or ALD film isn't made so, and its structure may differ.", "known_errors": "Against PySCF's r²SCAN with all electrons in 11 small molecules, the gradients at In, Ga and Zn were on average 10 to 12% too small with the usual potentials, and 2 to 4% with semicore ones, which free the next s and p shells. With either they were about 4% too small at O, and 3% too large at H. In four cells of amorphous InGaZnO₄, semicore potentials raised In's by 10%, Ga's by 9% and Zn's by 4%. No value here is corrected for that. In five defects' cells with the usual potentials, a cutoff of 600 eV or four k-points moved an element's in r²SCAN by under 1% on average. No larger cell was tried, and no second code has repeated a film.", "lab_check": "Against seven measured couplings of Zn, Ga and O in crystalline oxides and hydroxides, r²SCAN's median miss was 20%, which misses our bar of 15%, LAK's 20% and HSE06's 18%. r²SCAN's were 20 to 26% too small at three Ga, 43% at the one Zn, and up to 17% too large at three O. With semicore potentials, which we tried afterwards, its median miss was 18%. We found none at In or H, or in a film.", "series": "Quadrupole couplings: oxygen vacancies in amorphous In–Ga–Zn oxide (In:Ga:Zn = 4:1:1)", "cell": {"name": "cell 7, site 106", "atoms_with_no_defect": "In48 Ga12 Zn12 O102", "side_Å": 13.24, "film's_density_g/cm³": 6.37}, "charge": "+2", "metals_about_the_vacant_site_in_the_perfect_film": "In3", "atoms_within_4_Å_of_the_defect_or_described_below,_by_their_numbers_in_this_cell,_xyz_in_Å": "the vacant site: 0.00 0.00 0.00; O 113: -1.34 -1.22 1.38; In 19: 1.21 1.34 1.46; In 16: -1.92 0.79 1.14; O 98: 0.65 -0.03 -2.67; In 18: -0.18 -1.84 -2.16; O 156: 1.40 2.48 -0.28; O 115: -0.64 2.21 2.03; O 122: 0.71 -0.29 3.06; O 72: -3.14 -0.10 -0.32; O 93: 3.07 0.34 1.34; O 133: -2.18 2.60 0.04; O 135: -1.32 -3.20 -0.97; In 27: -2.86 -2.20 0.35; In 43: -0.24 -2.20 2.90; O 79: 0.99 -3.34 1.58; O 136: 1.44 -3.25 -1.58; O 96: -1.90 -0.97 -3.30; Ga 51: 0.31 3.79 -1.03", "about_this_form": ["The film doesn't go back once this defect is undone, so its changes include a lasting rearrangement."], "nuclei": [{"nucleus": "¹⁷O of atom 135", "is": "the most changed O within 4 Å", "neighbours_(and_how_many_O_each_metal_has)": "In at 2.14 Å (5 O), In at 2.20 Å (6 O), In at 2.26 Å (6 O), In at 2.27 Å (5 O)", "from_the_defect_Å": 3.6, "in_the_perfect_film": "In at 2.16 Å (6 O), In at 2.16 Å (6 O), In at 2.23 Å (6 O), In at 2.24 Å (6 O)", "moved_from_there_Å": 0.53, "in_the_perfect_film_in_r²SCAN": {"C_Q_MHz": 1.6, "η": 0.91}, "C_Q_MHz": {"r²SCAN": -1.53, "LAK": -1.49, "HSE06": -1.55}, "η": {"r²SCAN": 0.56, "LAK": 0.54, "HSE06": 0.58}}, {"nucleus": "¹¹⁵In of atom 19", "is": "the most changed metal within 4 Å", "neighbours": "O at 2.08, 2.08, 2.12, 2.13 and 2.34 Å; nearest metal In at 2.94 Å", "from_the_defect_Å": 2.32, "in_the_perfect_film": "O at 2.08, 2.09, 2.13, 2.16 and 2.22 Å; nearest metal In at 3.01 Å", "moved_from_there_Å": 0.29, "in_the_perfect_film_in_r²SCAN": {"C_Q_MHz": -163, "η": 0.74}, "C_Q_MHz": {"r²SCAN": 277, "LAK": 273, "HSE06": 295}, "η": {"r²SCAN": 0.06, "LAK": 0.06, "HSE06": 0.06}}], "other_atoms_within_4_Å": {"columns": "the atom (and its neighbours), its distance from the defect in Å, C_Q in MHz in the perfect film in r²SCAN, the same here in r²SCAN, LAK and HSE06, and η here in r²SCAN", "rows": ["O 113 (In3, was In3Zn) 2.28 2.58 4.45 3.96 4.79 0.76", "In 16 (5 O, was 6 O) 2.37 139 187 185 199 0.93", "O 98 (In3) 2.75 5.35 4.56 4.22 4.79 0.67", "In 18 (5 O, was 6 O) 2.84 136 -296 -292 -317 0.61", "O 156 (In2Ga) 2.86 5.60 5.81 5.30 6.11 0.24", "O 115 (In2GaZn) 3.07 2.84 -3.61 -3.48 -3.76 0.71", "O 122 (In4, was In3) 3.15 -2.46 2.78 -2.59 2.98 0.98", "O 72 (In4) 3.16 1.65 2.30 2.13 2.37 0.75", "O 93 (In3Ga) 3.37 3.22 -3.79 3.49 -3.97 0.94", "O 133 (In2Ga) 3.40 3.73 4.11 3.70 4.40 0.86", "In 27 (6 O) 3.62 138 266 265 282 0.77", "In 43 (6 O) 3.65 170 133 132 140 0.63", "O 79 (In3) 3.83 5.63 5.83 5.36 6.14 0.26", "O 136 (In4) 3.89 2.50 4.30 4.00 4.53 0.61", "O 96 (In4, was In3) 3.93 5.68 -1.33 -1.18 -1.44 0.70", "Ga 51 (4 O) 3.94 12.3 16.7 16.7 17.2 0.67"]}, "run_times": ["r²SCAN ground state, with core levels and field gradients, in VASP, 2 runs (173 to 174 atoms): 529 to 635 s each on 16 vCPUs (Intel Xeon).", "LAK ground state, with core levels and field gradients, in VASP (173 atoms): 888 s on 16 vCPUs (AMD EPYC).", "HSE06 ground state, with core levels and field gradients, in VASP (173 atoms): 3,649 s on 16 vCPUs (AMD EPYC)."]}